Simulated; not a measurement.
{"formula": "GaNbO4", "space_group": "P2/c", "property": "vacancy", "of": {"defect": "Nb vacancy", "charge": 0}, "method": {"name": "r²SCAN supercell, relaxed in a fixed cell", "program": "dft", "known_error": "In 25 pure metals the vacancy's energy was 0.3 eV from the measured one on average and up to 1.1 eV off, and five vacancies other than O's in compounds with a gap were 0.2 to 1.1 eV too low; no alloy or metallic compound was checked, and of magnetic compounds only two oxides, whose O vacancies were 0.3 and 0.9 eV too high."}, "notes": ["It is in a supercell of 96 atoms that repeats every 10.8 Å.", "In the compound the chemical potential of Nb is at most its element's, and wherever it is lower, the vacancy costs less by as much.", "Only the neutral defect was calculated, though in a crystal with a gap a charged one may cost less.", "The remaining notes are on the crystal's structure and ground state.", "In a wide-gap oxide of Ti, V, Nb, Ta, Mo or W, the gap in r²SCAN is typically 0 to 15% below the measured edge of absorption, by our tests."], "caution": "Some of these results are doubtful; see the notes after them.", "values": {"formation_energy_with_its_atom_put_in_its_element_eV": 14.49, "the_same_with_no_atom_moved_eV": 18.22, "element_as": "bcc Nb (space group Im-3m)", "change_of_net_moment_muB": 1.0}, "structure": {"cell": {"a": 4.612, "b": 5.575, "c": 4.95, "beta": 90.89}, "sites": [["Ga", "2e", 0, 0.1657, 0.25], ["Nb", "2f", 0.5, 0.6849, 0.25], ["O", "4g", 0.2287, 0.1135, 0.9224], ["O", "4g", 0.2717, 0.3862, 0.4205]], "relaxed_in": "r²SCAN", "starting_structure": "a calculated one from the Alexandria database"}, "ground_state": {"method": "r²SCAN", "program": "dft", "energy_above_hull_meV_per_atom": 0, "magnetic_order": "none"}, "notes_on_the_results": {"notes": ["Relaxing moves the nearest atoms: 6 O by between 1.17 Å inwards and 0.21 Å outwards. That counts only the distance from the site, and the whole move is up to 1.87 Å. The distances that shorten by 0.4 Å or more, to under 3.6 Å, are 1 O–O from 3.05 to 1.27 Å, 1 O–O from 2.92 to 1.46 Å, 1 Nb–O from 4.79 to 3.12 Å, 1 Ga–O from 3.49 to 2.88 Å, 1 O–O from 2.86 to 2.29 Å, 1 Ga–O from 4.92 to 3.35 Å and 2 more, which may include new bonds.", "The crystal's gap in r²SCAN is 3.59 eV, and the vacancy leaves 2.0 electrons in it, about 0.3 eV above the valence band, and 1.0 empty states in it, about 1.8 eV above the valence band. Further filled levels lie up to about 0.1 eV above the valence band.", "Many real oxides, nitrides and halides trap a hole on one or two anions beside a cation's vacancy, and a functional without exact exchange tends to spread it. So such a vacancy's empty levels may lie much deeper in the gap, and nothing here shows that it is a shallow acceptor.", "A learned potential (PET-OMat) gave DFT its first guess. It also pushed the atoms around this vacancy to look for other minima, and the lowest that it reached in that way led DFT to the form that counts. Such a search can miss a still lower one. Nine further starting structures for DFT had a new bond or two between the vacancy's anions, or one anion moved into the empty site. Those gave no clearly lower form. Also relaxed: the same site from a starting structure with an anion in the empty site, 0.59 eV higher (its largest move is O's 1.80 Å, its shortest new contact is O–O at 1.25 Å and its highest filled level lies about 0.3 eV above the valence band); the same site from a starting structure with bonded anions, 1.72 eV higher (its largest move is O's 1.69 Å and its shortest new contact is O–O at 1.31 Å); the same site from a starting structure with an anion in the empty site, 1.81 eV higher (its largest move is O's 2.08 Å, its shortest new contact is O–O at 1.26 Å and its highest filled level lies about 0.5 eV above the valence band); the same site from a starting structure with bonded anions, 2.12 eV higher; the same site from a starting structure with bonded anions, 2.51 eV higher; the same site from a starting structure with bonded anions, 2.58 eV higher; the same site from the undistorted crystal, 2.60 eV higher; the same site from a starting structure with bonded anions, 3.78 eV higher."]}, "run_times": {"this_property": ["The learned potential PET-OMat, relaxations of a supercell with a vacancy (95 atoms, 1 defect position): 2.3 min on 16 vCPUs (AMD EPYC).", "r²SCAN relaxation in a fixed cell, 23 runs (9 k-points): from 50 s (96 atoms, 6 steps) to 13 min (95 atoms, spin-polarised, 19 steps) on 16 vCPUs (Intel Xeon), summing to 80 min.", "r²SCAN single point, 23 runs (95 atoms, spin-polarised): from 49 s to 3.7 min (both of those: 9 k-points) on 16 vCPUs (Intel Xeon), summing to 38 min.", "r²SCAN single point, 2 runs (12 atoms): 9 s (72 k-points) and 12 s (128 k-points) on 4 vCPUs (Intel Xeon).", "Together these used 32 vCPU-hours.", "Its runs, timed or not, include those on the perfect crystal, but not any shared ones behind its element's energy."]}}